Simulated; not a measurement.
{"formula": "Al2Se2S", "space_group": "C2/m", "property": "effective masses", "method": {"name": "r²SCAN+rVV10 without spin–orbit coupling or phonons, as the bare bands' conductivity masses, averaged over each edge's carriers at 300 K", "program": "The DFT code and BoltzTraP2 26.3.1", "known_error": "In our tests against HSE06 with spin–orbit coupling, r²SCAN's mean masses were 8% off for the electrons of 12 semiconductors and 13% off for the holes of nine, which were mostly too light."}, "notes": ["The layers lie in the bc plane.", "A carrier's mass is the harmonic mean over directions.", "The distance to the next band is the least at one k-point, among the states within 0.1 eV of the edge.", "Coordinates of k are in the reciprocal axes of the conventional cell.", "The remaining notes are on the crystal's structure and ground state.", "The gap in r²SCAN+rVV10 is typically 20 to 30% too narrow, by our tests."], "values": {"electron_mass_mₑ": 0.57, "electron_masses_by_direction_mₑ": {"along b": 0.22, "at 26° from the normal to the ab plane": 2.4, "at 9° from [101]": 4.3}, "electron_mass_within_layers_mₑ": 0.4, "electron_density_of_states_mass_mₑ": 1.6, "effective_density_of_conduction_states_at_300_K_per_cm3": 5.2e+19, "conduction_bottom_at": "near k = (0.76, 0, −0.27)", "distance_to_the_next_conduction_band_eV": 1.21, "hole_mass_mₑ": 1.2, "hole_masses_by_direction_mₑ": {"at 9° from [101]": 0.61, "at 27° from the normal to the ab plane": 1.9, "along b": 2.9}, "hole_mass_within_layers_mₑ": 1.8, "hole_density_of_states_mass_mₑ": 2.2, "effective_density_of_valence_states_at_300_K_per_cm3": 8e+19, "valence_top_at": "near k = (0, 0.08, 0.5)", "distance_to_the_next_valence_band_eV": 0.24}, "structure": {"cell": {"a": 19.675, "b": 3.666, "c": 6.293, "beta": 89.26}, "sites": [["Al", "4i", 0.1229, 0, 0.4085], ["Al", "4i", 0.333, 0, 0.0154], ["Se", "4i", 0.1133, 0, 0.7786], ["Se", "4i", 0.4343, 0, 0.7489], ["S", "4i", 0.2192, 0, 0.1977]], "relaxed_in": "r²SCAN+rVV10", "starting_structure": "a calculated one from the Alexandria database"}, "ground_state": {"method": "r²SCAN+rVV10", "program": "dft", "energy_above_hull_meV_per_atom": 58, "magnetic_order": "none"}, "run_times": {"this_property": ["r²SCAN+rVV10 single point with band energies, 5 runs (10 atoms, 40 k-points): from 7 s (bands at 82 k-points) to 13 s (bands at 320 k-points) on 16 vCPUs, summing to 52 s.", "r²SCAN+rVV10 single point with band energies (10 atoms, 40 k-points, bands at 2 k-points): 8 s on 4 vCPUs (AMD EPYC).", "BoltzTraP2, band interpolation and Boltzmann transport (10 atoms, 5 bands, 588 irreducible k-points): 8 s on 4 vCPUs (AMD EPYC).", "Together these used 15 vCPU-minutes."]}}